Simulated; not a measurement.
{"formula": "VRu2Ir6", "space_group": "C2/m", "property": "relaxed structure and formation energy", "method": {"name": "r²SCAN", "program": "dft", "known_error": "On alloys and other crystals with few anions or none in our tests, it missed measured formation enthalpies by 0.05 eV per atom and volumes by 1.5% on average. Its competing phases and elements may have used any of our builds. Put on one zero, their energies agreed within 0.13 meV per atom in nine of ten, but about one magnetic run in fifty ended in another state."}, "notes": ["A learned potential took the relaxation's first steps, and DFT finished it. No distortion of lower symmetry was looked for, except any that an order of spins or orbitals brings, so the crystal may be unstable against one.", "The values with spin–orbit coupling rest on a further run, with no atom moved. All the others leave it out.", "The hull is built from a list of measured and predicted phases of these elements, in the same method. Most of those were relaxed by a learned potential and then loosely by DFT, which in a few left the potential's cell as it was.", "In our tests the cohesive energies of 22 transition metals missed by 0.4 eV per atom on average, and a compound carries its elements' errors in proportion.", "The states at the Fermi level are averaged over about 0.1 eV.", "A label such as Ir1 counts that element's sites, in the structure's order.", "The formation energy is relative to bcc V, hcp Ru and fcc Ir.", "Our list of phases has no other structure of this formula, so none was compared."], "structure": {"cell": {"a": 11.438, "b": 3.821, "c": 6.033, "beta": 108.41}, "sites": [["V", "2a", 0, 0, 0], ["Ru", "4i", 0.4439, 0, 0.6668], ["Ir", "4i", 0.1082, 0, 0.6674], ["Ir", "4i", 0.2191, 0, 0.3304], ["Ir", "4i", 0.3389, 0, 0.0023]], "relaxed_in": "r²SCAN", "before_relaxation": {"source": "a calculated one from the Alexandria database", "space_group": "C2/m", "cell": {"a": 11.54, "b": 3.854, "c": 6.075, "beta": 108.46}, "sites": [["V", "2a", 0, 0, 0], ["Ru", "4i", 0.444, 0, 0.6675], ["Ir", "4i", 0.1084, 0, 0.6678], ["Ir", "4i", 0.2191, 0, 0.3307], ["Ir", "4i", 0.3383, 0, 0.0019]]}}, "values": {"formation_energy_eV_per_atom": -0.186, "energy_above_hull_meV_per_atom": 87, "cohesive_energy_eV_per_atom": 6.85, "band_gap_eV": 0.0, "states_at_fermi_level_per_eV_per_atom": 0.95, "unenhanced_sommerfeld_coefficient_mJ_per_K2_per_mol_of_atoms": 2.23, "density_g_per_cm3": 18.67, "volume_Å3_per_atom": 13.9, "magnetic_order": "none", "formation_energy_with_spin_orbit_eV_per_atom": -0.193, "band_gap_with_spin_orbit_eV": 0.0, "states_at_fermi_level_with_spin_orbit_per_eV_per_atom": 0.95, "dimensions_of_bonding": 3, "is_polar": false, "nearest_neighbours_Å": {"Ru–Ir": 2.65, "Ir–Ir": 2.66, "V–Ir": 2.66}, "neighbours": {"V": "8 Ir (6 at 2.66 and 2 at 2.67 Å) and 4 Ru at 2.70 Å [cuboctahedron]", "Ru": "9 Ir at 2.65 to 2.73 Å, 2 V at 2.70 Å and 1 Ru at 2.71 Å [cuboctahedron]", "Ir1": "7 Ir at 2.66 to 2.77 Å, 1 V at 2.67 Å and 4 Ru (2 at 2.68 and 2 at 2.70 Å) [cuboctahedron]", "Ir2": "1 V at 2.66 Å, 3 Ru (2 at 2.67 and 1 at 2.73 Å) and 8 Ir at 2.70 to 2.75 Å [cuboctahedron]", "Ir3": "2 Ru at 2.65 and 2.66 Å, 2 V at 2.66 Å and 8 Ir at 2.69 to 2.78 Å [cuboctahedron]"}, "shortest_distances_of_other_pairs_Å": {"V–V": 3.82}, "lowest_mixture_of_other_formulas": [{"formula": "VIr3", "space_group": "P6_3/mmc", "share_of_atoms": 0.444, "formation_energy_eV_per_atom": -0.554, "structure_is_from": "the Materials Project"}, {"formula": "RuIr", "space_group": "Pmma", "share_of_atoms": 0.389, "formation_energy_eV_per_atom": -0.052, "structure_is_from": "our own calculations"}, {"formula": "RuIr5", "space_group": "Cmmm", "share_of_atoms": 0.167, "formation_energy_eV_per_atom": -0.038, "structure_is_from": "Alexandria"}], "energy_above_that_mixture_meV_per_atom": 87}, "notes_on_the_results": {"notes": ["The VIr₃ in the mixture lies 19 meV per atom below a measured form, which is in space group Pm-3m (COD 1538096).", "No lower state came from starting with parallel or opposed spins."]}, "run_times": {"relaxation_and_ground_state": ["The learned potential PET-OMat, first guess at the structure, which DFT may not use (9 atoms): 8 s on 4 vCPUs (AMD EPYC).", "r²SCAN single point, 4 runs (9 atoms): from 13 s (270 k-points, light settings) to 24 s (288 k-points, light settings) on 4 vCPUs (Intel Xeon), summing to 77 s.", "r²SCAN single point, 18 runs: from 6 s (9 atoms, 270 k-points, spin-polarised, light settings) to 42 s (18 atoms, 144 k-points, spin-polarised, light settings) on 16 vCPUs, summing to 4.0 min.", "r²SCAN relaxation, 2 runs (9 atoms): 16 s (784 k-points, 4 steps) and 17 s (360 k-points, 5 steps) on 16 vCPUs.", "r²SCAN single point with band energies (9 atoms, 360 k-points, bands at 465 k-points): 15 s on 16 vCPUs (AMD EPYC).", "r²SCAN single point with density of states (9 atoms, 240 k-points, 1,920-point k-mesh for the density of states): 11 s on 16 vCPUs (AMD EPYC).", "r²SCAN+SOC single point with density of states (9 atoms, 240 k-points, 1,920-point k-mesh for the density of states): 45 s on 16 vCPUs (AMD EPYC).", "Together these used 97 vCPU-minutes."]}}